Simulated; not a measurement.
{"formula": "Hf3Co2Zn", "space_group": "P4/mmm", "property": "plasma frequency and Fermi velocity", "method": {"name": "r²SCAN", "program": "The DFT code and BoltzTraP2 26.3.1", "known_error": "In our tests on 28 metals, its plasma frequencies missed the measured ones by 13% in the median and were mostly too high, most of all in the magnets Fe and FeSn, at 1.7 and 2.6 times the measured."}, "notes": ["BoltzTraP2 interpolated the bands from 720 irreducible k-points. The sums over the Fermi surface are at 300 K, without spin–orbit coupling. The plasma frequency is Drude's, unscreened. All electrons are taken to have one mean free path λ, which isn't calculated. Correlations that make electrons heavier are left out.", "These are the figures of the magnetic order that is given, and can change much with that order.", "The remaining notes are on the crystal's structure and ground state.", "r²SCAN puts the magnetic metals Cr, Fe and Co too low in energy beside many of their compounds, so one that has been made can seem unstable, most of all where that element is among its competing phases.", "r²SCAN can give a metal moments that are too large, or that the real one lacks, and can choose the wrong order."], "values": {"plasma_frequency_eV": 2.55, "rms_fermi_velocity_1e5_m_per_s": 3.61, "resistivity_times_mean_free_path_1e-16_ohm_m2": 30.0, "lowest_plasma_frequency_eV": 0.91, "highest_plasma_frequency_eV": 3.05, "resistivity_times_mean_free_path_along_best_axis_1e-16_ohm_m2": 21.3, "resistivity_times_mean_free_path_along_worst_axis_1e-16_ohm_m2": 165}, "structure": {"cell": {"a": 3.183, "c": 9.786}, "sites": [["Hf", "1a", 0, 0, 0], ["Hf", "2g", 0, 0, 0.3233], ["Co", "2h", 0.5, 0.5, 0.1644], ["Zn", "1d", 0.5, 0.5, 0.5]], "relaxed_in": "r²SCAN", "starting_structure": "a calculated one from the Alexandria database"}, "ground_state": {"method": "r²SCAN", "program": "dft", "energy_above_hull_meV_per_atom": 15, "magnetic_order": "antiferromagnetic"}, "notes_on_the_results": {"notes": ["The plasma frequency is 3.05 eV in the ab plane and 0.91 along c, with a root mean square of 2.55. On their own k-mesh, these sums have 0.31 states per eV and atom at the Fermi level.", "The resistivity times λ is 21.3 × 10⁻¹⁶ Ω m² in the ab plane and 165 along c, with a harmonic mean of 30.0."]}, "run_times": {"this_property": ["r²SCAN single point with band energies, 8 runs (12 atoms, 484 k-points, spin-polarised): from 22 s (bands at 57 k-points) to 77 s (bands at 360 k-points) on 16 vCPUs (AMD EPYC), summing to 7.2 min.", "BoltzTraP2, band interpolation and Boltzmann transport, 4 runs (12 atoms, 14 bands): from 6 s (57 irreducible k-points) to 11 s (720 irreducible k-points) on 4 vCPUs (AMD EPYC), summing to 29 s.", "Together these used 1.9 vCPU-hours."]}}